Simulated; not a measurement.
{"formula": "Zr2PS2", "space_group": "R-3m", "property": "orbital make-up of the electronic states", "method": {"name": "r²SCAN+rVV10, with Löwdin's projections of the states", "program": "our DFT code", "known_error": "In our tests on 61 crystals, our DFT code and VASP agreed within 0.05 eV on a centre and 1 point on a share nine times in ten, but another choice of orbitals often changes a share by 10 to 60% of itself, and typically moves a centre by 0.1 eV, or by 0.3 for an early metal's d and 0.7 for a metal's p."}, "notes": ["Our DFT code projects the states on free atoms' orbitals, made orthogonal by Löwdin's method, and our own script averages over energy, so counts and shares are approximate.", "A shell's centre is the mean energy of the middle 80% of its filled states, over all its element's atoms, and its marks are the means around their 10% and 90% points. Its count includes its share of the bonds, so a formally empty shell has one too.", "Energies are from the Fermi level, and states are counted down to −17 eV. A shell may have gaps between its marks, so its centre is a mean and needn't be a level. Weight in a distant band can pull a mark far out, and the centre too.", "Densities of states are of both spins, and are converged to about 5%, except beside narrow peaks and in dips. Those at the Fermi level are averaged over about 0.1 eV, so beside a steep edge they take in its tail.", "The rest of the states lies in shells that aren't named, such as most elements' outer s, or in no orbital, as between the atoms. Most metals' empty p shells aren't projected on, so their neighbours' counts and shares take in part of that weight."], "values": {"filled_shells": {"Zr 4d": {"electrons_per_atom": 2.8, "centre_eV": null, "lower_mark_eV": null, "upper_mark_eV": -1.2}, "P 3p": {"electrons_per_atom": 3.9, "centre_eV": -4.11, "lower_mark_eV": -5.6, "upper_mark_eV": -2.1}, "S 3p": {"electrons_per_atom": 4.5, "centre_eV": -3.43, "lower_mark_eV": -4.9, "upper_mark_eV": -2.0}}, "states_at_the_fermi_level_per_eV_per_atom": 0.34, "mean_states_per_eV_per_atom_in_ranges_from_the_fermi_level": {"−1.5 to 0 eV": 0.17, "−0.3 to 0 eV": 0.29, "0 to 0.3 eV": 0.45, "0 to 1.5 eV": 0.55}, "shares_at_the_fermi_level_percent": {"Zr 4d": 70, "S 3p": 19, "P 3p": 5, "the rest": 6}, "states_at_the_fermi_level_per_eV_per_atom_of_its_element": {"Zr 4d": 0.6, "P 3p": 0.083, "S 3p": 0.16}}, "structure": {"cell": {"a": 3.679, "c": 26.827}, "sites": [["Zr", "6c", 0, 0, 0.3917], ["P", "3a", 0, 0, 0], ["S", "6c", 0, 0, 0.2212]], "relaxed_in": "r²SCAN+rVV10", "starting_structure": "a calculated one, made by putting other elements into a structure from the Materials Project or the Crystallography Open Database and relaxing it with the learned potential PET-OMat"}, "ground_state": {"method": "r²SCAN+rVV10", "program": "our DFT code", "energy_above_hull_meV_per_atom": 36, "magnetic_order": "none"}, "notes_on_the_results": {"notes": ["Part of Zr 4d lies far down, among the s bands, which pull its lower mark down to −9.6 eV, and can pull its centre too, which comes out at −4.00 eV, so neither is given as a value.", "Within 1.5 eV of the Fermi level the density of states, per eV and atom and averaged over about 0.1 eV, is highest (1.30) at +1.35 eV. Within 1.5 eV of the Fermi level it is lowest (0.067) at −1.00 eV."]}, "run_times": {"this_property": ["Our DFT code, r²SCAN+rVV10 single point with density of states (5 atoms, 11×11×11 k-mesh, 21×21×21 k-mesh for the density of states): 19 s on 16 vCPUs (AMD EPYC)."]}}